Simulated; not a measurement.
{"formula": "Rb2Li2CeTe4", "space_group": "C2/m", "property": "band gap", "method": {"name": "HSE06, without phonons or spin–orbit coupling, but for the values that name the coupling", "program": "dft", "known_error": "In our three tests on gaps that end in an empty f level, HSE06 without spin–orbit coupling lay 0 to 1.1 eV above the measured optical gap."}, "notes": ["The change that spin–orbit coupling makes to the gap is from HSE06 made self-consistent with it.", "Coordinates of k are in the reciprocal axes of the conventional cell.", "The remaining notes are on the crystal's structure and ground state.", "r²SCAN leaves the 4f electron of trivalent Ce at the Fermi level, which can make an insulator a metal. A partly filled 4f shell has several states in r²SCAN, and a calculation can end in one that is up to 0.1 eV per atom above the lowest."], "caution": "The crystal's structure or ground state is in some doubt; see the notes after the results.", "structure": {"cell": {"a": 16.594, "b": 4.597, "c": 8.405, "beta": 109.73}, "sites": [["Rb", "4i", 0.1371, 0, 0.5659], ["Li", "4i", 0.3188, 0, 0.0118], ["Ce", "2a", 0, 0, 0], ["Te", "4i", 0.1957, 0, 0.1762], ["Te", "4i", 0.4854, 0, 0.2378]], "relaxed_in": "r²SCAN+rVV10", "starting_structure": "a calculated one from the Alexandria database"}, "values": {"band_gap_eV": 1.28, "gap_type": "indirect", "valence_top_at": "Γ", "conduction_bottom_at": "zone-boundary point k = (0.5, 0.5, −0.5)", "least_direct_gap_eV": 1.52, "least_direct_gap_at": "zone-boundary point k = (1, 0, 0)", "band_gap_with_spin_orbit_eV": 1.04, "least_direct_gap_with_spin_orbit_eV": 1.3}, "ground_state": {"method": "r²SCAN+rVV10", "program": "dft", "energy_above_hull_meV_per_atom": 17, "band_gap_eV": 0.75, "band_gap_with_spin_orbit_eV": 0.57, "magnetic_order": "none"}, "notes_on_the_results": {"notes": ["The remaining notes are on the crystal's structure and ground state.", "Its Ce comes out tetravalent, with no moment, which is doubtful in a compound without N, O, F or Cl: in our tests Ce was trivalent in all 30 such compounds that had a gap and a measured structure, though most of their formulas ask for that. So the real crystal, if it exists, may have moments on Ce, and then a narrower gap or none, whatever the method's usual error."]}, "run_times": {"this_property": ["HSE06 single point with band energies, 2 runs (9 atoms): 57 s (16 k-points, bands at 1 k-point) and 7.3 min (72 k-points, bands at 5 k-points) on 16 vCPUs (Intel Xeon).", "HSE06+SOC single point with band energies (9 atoms, 16 k-points, bands at 1 k-point): 7.5 min on 16 vCPUs (Intel Xeon).", "Together these used 4.2 vCPU-hours."]}}